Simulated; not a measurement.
{"formula": "AgCrSe2", "space_group": "R-3m", "property": "orbital make-up of the electronic states", "method": {"name": "r²SCAN, with Löwdin's projections of the states", "program": "our DFT code", "known_error": "In our tests on 61 crystals, our DFT code and VASP agreed within 0.05 eV on a centre and 1 point on a share nine times in ten, but another choice of orbitals often changes a share by 10 to 60% of itself, and typically moves a centre by 0.1 eV, or by 0.3 for an early metal's d and 0.7 for a metal's p."}, "notes": ["Our DFT code projects the states on free atoms' orbitals, made orthogonal by Löwdin's method, and our own script averages over energy, so counts and shares are approximate.", "A shell's centre is the mean energy of the middle 80% of its filled states, over all its element's atoms, and its marks are the means around their 10% and 90% points. Its count includes its share of the bonds, so a formally empty shell has one too.", "Energies are from the valence-band top, and states are counted down to −12 eV, or −17 for Cr 3d and Se 4p. A shell may have gaps between its marks, so its centre is a mean and needn't be a level. Weight in a distant band can pull a mark far out, and the centre too.", "The shares of the highest filled and the lowest empty state are means over any states that are degenerate with them. Those within 0.3 eV can differ, since a flatter band nearby can outweigh that state.", "The rest of the states lies in shells that aren't named, such as most elements' outer s, or in no orbital, as between the atoms. Most metals' empty p shells aren't projected on, so their neighbours' counts and shares take in part of that weight.", "These states are calculated without spin–orbit coupling, which would split Se 4p.", "The remaining notes are on the crystal's structure and ground state.", "The crystal lies 11 meV per atom above another structure of this formula, a measured one (COD 9012117) in space group R3m.", "r²SCAN can choose the wrong magnetic order, or give one to a crystal that really has none."], "caution": "The crystal's structure or ground state is in some doubt; see the notes after the results.", "structure": {"cell": {"a": 3.714, "c": 22.907}, "sites": [["Ag", "3a", 0, 0, 0], ["Cr", "3b", 0, 0, 0.5], ["Se", "6c", 0, 0, 0.1081]], "relaxed_in": "r²SCAN", "starting_structure": "a calculated one from the Alexandria database"}, "values": {"filled_shells": {"Ag 4d": {"electrons_per_atom": 9.8, "centre_eV": -4.04, "lower_mark_eV": -5.1, "upper_mark_eV": -2.9}, "Cr 3d": {"electrons_per_atom": 4.7, "centre_eV": -2.34, "lower_mark_eV": -4.9, "upper_mark_eV": -1.2}, "Se 4p": {"electrons_per_atom": 4.7, "centre_eV": -3.1, "lower_mark_eV": -5.4, "upper_mark_eV": -1.2}}, "shares_within_0.3_eV_of_the_valence_band_top_percent": {"Se 4p": 86, "Cr 3d": 8, "Ag 4d": 3, "the rest": 2}, "shares_within_0.3_eV_of_the_conduction_band_bottom_percent": {"Cr 3d": 51, "Se 4p": 18, "Ag 4d": 2, "the rest": 29}, "shares_of_the_highest_filled_state_percent": {"Se 4p": 94, "Ag 4d": 4, "the rest": 2}, "shares_of_the_lowest_empty_state_percent": {"Cr 3d": 56, "Se 4p": 12, "Ag 4d": 2, "the rest": 31}}, "ground_state": {"method": "r²SCAN", "program": "our DFT code", "energy_above_hull_meV_per_atom": 11, "magnetic_order": "antiferromagnetic"}, "notes_on_the_results": {"notes": ["The remaining notes are on the crystal's structure and ground state.", "Without a U, the gap in r²SCAN of a compound with moments on an open d shell can be several times too narrow."]}, "run_times": {"this_property": ["Our DFT code, r²SCAN single point with density of states (8 atoms, 9×9×9 k-mesh, 17×17×17 k-mesh for the density of states, spin-polarised): 27 s on 16 vCPUs (AMD EPYC)."]}}